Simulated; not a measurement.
{"film": "amorphous In–Ga–Zn oxide (In:Ga:Zn = 10:1:1)", "defect": "an oxygen vacancy", "method": "Plane-wave PAW DFT in VASP 6.6.1, with the potentials In_d, Ga_d_GW, Zn, O and H, at 450 eV, in a periodic amorphous cell of about 72 metal atoms, made self-consistent at the one k-point (¼, ¼, ¼). Each run begins with a rough one in PBEsol, which in a charged cell gives a BRMIX warning, as it starts from neutral atoms. Every run is a single point at a structure that r²SCAN relaxed in our DFT code, in a cell that a learned potential had quenched. A defect's structure is a minimum from a search about one site. It needn't be the lowest there, nor its charge the stable one. The cell has one defect for about 100 O, and a uniform background cancels any charge. Its O are matched to the perfect film's by the least movement, which also names any vacant site, and a distance from the defect is from the nearest of that site and its H. r²SCAN and LAK are meta-GGAs, and HSE06 is a screened hybrid. A quadrupole coupling, as NMR sees it, is C_Q = eQV_zz/h, where V_zz is the largest principal value in size of the electric field gradient at the nucleus, with the atoms at rest and no spin. η is that tensor's asymmetry, from 0 to 1, and near 1 the sign of C_Q means little. Q is 2.85783 for ²H, −25.58 for ¹⁷O, 772 for ¹¹⁵In, 107 for ⁷¹Ga and 122 for ⁶⁷Zn, in mb (Pyykkö, Mol. Phys. 116, 1328, 2018), the last good to 8%. The cores are frozen, so their polarisation is left out. The atoms described are any H, any hydroxyl's O, the nearest metal to any H on metal and, where electrons are trapped, the nearby metal or pair of metals whose spheres gain most s electrons in r²SCAN. Beside an H, those must also match the metals that hold the electrons in our DFT code. If that leaves no O or no metal, the most changed one is added, which is that within 4 Å whose 1s level the defect moves most, up or down. In, Ga and Zn count as bonded to O within 2.65, 2.35 and 2.5 Å, and to H within 2.45, 2.2 and 2.25, and H to O within 1.3.", "film's_making": "The film is modelled by 7 cubic, periodic and stoichiometric cells of 177 atoms, with no surface and no hydrogen of their own. A learned potential cooled each from a melt, at 30 K/ps from 1,900 to 700 K, at no pressure. Most compositions were cooled more slowly, but those like this one then tend to crystallise. 1 more of this film's cells was dropped for beginning to crystallise. r²SCAN relaxed the cells to zero pressure, though a cube keeps a shear stress of about 1 GPa, and aged them: it put a vacancy (neutral, and +2) or a proton at each O, or a hydride beside each metal atom, relaxed, undid that and relaxed again, and kept any form that was over 0.04 eV lower with no O–O or metal–metal bond. A wider search can still find lower ones. A sputtered or ALD film isn't made so, and its structure may differ.", "known_errors": "Against PySCF's r²SCAN with all electrons in 11 small molecules, the gradients at In, Ga and Zn were on average 10 to 12% too small with the usual potentials, and 2 to 4% with semicore ones, which free the next s and p shells. With either they were about 4% too small at O, and 3% too large at H. In four cells of amorphous InGaZnO₄, semicore potentials raised In's by 10%, Ga's by 9% and Zn's by 4%. No value here is corrected for that. In five defects' cells with the usual potentials, a cutoff of 600 eV or four k-points moved an element's in r²SCAN by under 1% on average. No larger cell was tried, and no second code has repeated a film.", "lab_check": "Against seven measured couplings of Zn, Ga and O in crystalline oxides and hydroxides, r²SCAN's median miss was 20%, which misses our bar of 15%, LAK's 20% and HSE06's 18%. r²SCAN's were 20 to 26% too small at three Ga, 43% at the one Zn, and up to 17% too large at three O. With semicore potentials, which we tried afterwards, its median miss was 18%. We found none at In or H, or in a film.", "series": "Quadrupole couplings: oxygen vacancies in amorphous In–Ga–Zn oxide (In:Ga:Zn = 10:1:1)", "cell": {"name": "cell 6, site 122", "atoms_with_no_defect": "In60 Ga6 Zn6 O105", "side_Å": 13.31, "film's_density_g/cm³": 6.57}, "charge": "+2", "metals_about_the_vacant_site_in_the_perfect_film": "In2Zn2", "atoms_within_4_Å_of_the_defect_or_described_below,_by_their_numbers_in_this_cell,_xyz_in_Å": "the vacant site: 0.00 0.00 0.00; O 127: -0.86 1.76 -0.59; O 146: 1.67 0.72 1.15; Zn 68: 1.55 -1.22 0.91; In 57: -0.83 0.39 -2.16; In 17: 1.20 2.16 -0.37; Zn 70: -1.25 -0.54 2.10; O 140: 1.48 1.03 -2.24; O 79: 0.45 -1.46 2.49; O 130: 2.10 -2.02 -0.77; O 161: -2.89 0.37 1.24; O 158: -2.12 -2.15 1.20; O 74: -2.75 -0.28 -1.74; O 174: 0.01 -1.35 -3.04; In 45: 1.96 -1.01 -2.63; O 85: -0.68 0.95 3.30; In 41: -2.73 2.26 0.33; In 29: 1.39 0.54 3.45; In 8: -3.57 -1.33 -0.13", "nuclei": [{"nucleus": "¹⁷O of atom 146", "is": "the most changed O within 4 Å", "neighbours_(and_how_many_O_each_metal_has)": "Zn at 1.96 Å (4 O), In at 2.15 Å (5 O), In at 2.27 Å (6 O), In at 2.33 Å (6 O)", "from_the_defect_Å": 2.14, "in_the_perfect_film": "Zn at 2.03 Å (5 O), In at 2.11 Å (5 O), In at 2.16 Å (6 O), In at 2.28 Å (7 O)", "moved_from_there_Å": 0.54, "in_the_perfect_film_in_r²SCAN": {"C_Q_MHz": -2.78, "η": 0.55}, "C_Q_MHz": {"r²SCAN": -2.36, "LAK": -2.17, "HSE06": -2.5}, "η": {"r²SCAN": 0.92, "LAK": 0.99, "HSE06": 0.83}}, {"nucleus": "⁶⁷Zn of atom 68", "is": "the most changed metal within 4 Å", "neighbours": "O at 1.94, 1.94, 1.96 and 2.17 Å; nearest metal In at 2.97 Å", "from_the_defect_Å": 2.18, "in_the_perfect_film": "O at 2.02, 2.03, 2.03, 2.11 and 2.27 Å; nearest metal Zn at 2.79 Å", "moved_from_there_Å": 0.17, "in_the_perfect_film_in_r²SCAN": {"C_Q_MHz": 16.7, "η": 0.52}, "C_Q_MHz": {"r²SCAN": 32.6, "LAK": 33.3, "HSE06": 33.2}, "η": {"r²SCAN": 0.54, "LAK": 0.53, "HSE06": 0.58}}], "other_atoms_within_4_Å": {"columns": "the atom (and its neighbours), its distance from the defect in Å, C_Q in MHz in the perfect film in r²SCAN, the same here in r²SCAN, LAK and HSE06, and η here in r²SCAN", "rows": ["O 127 (In3, was In3Ga) 2.04 3.38 5.60 5.18 5.90 0.24", "In 57 (5 O, was 6 O) 2.35 167 246 242 262 0.86", "In 17 (5 O, was 7 O) 2.50 -198 314 312 332 0.38", "Zn 70 (4 O, was 5 O) 2.50 -16.2 49.9 51.2 50.0 0.04", "O 140 (In4) 2.88 2.73 2.22 1.97 2.46 0.40", "O 79 (In2Zn2) 2.93 -2.53 -2.08 -1.90 -2.23 0.52", "O 130 (In3Zn) 3.01 2.79 2.77 2.49 2.91 0.65", "O 161 (In3Zn) 3.17 1.48 -1.65 -1.54 -1.77 0.65", "O 158 (In2Zn2) 3.25 1.57 -1.44 -1.51 -1.38 0.87", "O 74 (In3) 3.27 4.86 4.73 4.29 5.07 0.39", "O 174 (In3) 3.32 4.24 4.67 4.35 4.84 0.05", "In 45 (4 O) 3.43 -232 -283 -279 -301 0.46", "O 85 (In2Zn, was In3Zn) 3.50 -1.53 4.04 3.64 4.32 0.10", "In 41 (5 O) 3.56 -87 -113 -112 -122 0.64", "In 29 (6 O, was 5 O) 3.76 175 -265 -263 -282 0.68", "In 8 (6 O) 3.81 -211 -200 -199 -211 0.96"]}, "run_times": ["r²SCAN ground state, with core levels and field gradients, in VASP, 2 runs (176 to 177 atoms): 793 to 794 s each on 16 vCPUs (AMD EPYC, Intel Xeon).", "LAK ground state, with core levels and field gradients, in VASP (176 atoms): 570 s on 16 vCPUs (AMD EPYC).", "HSE06 ground state, with core levels and field gradients, in VASP (176 atoms): 3,361 s on 16 vCPUs (AMD EPYC)."]}